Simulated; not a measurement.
{"formula": "K2CaRhO4", "space_group": "P2/m", "property": "band gap", "method": {"name": "HSE06, without phonons or spin–orbit coupling", "program": "dft", "known_error": "In our one test on a magnet of a 4d or 5d metal HSE06's gap was about 2 eV wider than the measured one, and in 44 magnetic insulators of 3d metals it missed by 0.7 eV on average."}, "notes": ["The least direct gap is taken within one spin.", "HSE06's band edges were sought on its k-mesh, at points where the ground state's bands lie at or near their edges, and where its own levels pointed to a narrower gap. So a place that symmetry doesn't fix is usually taken from those bands, and is only rough.", "An atomic sphere holds only a third to three quarters of a 4d or 5d ion's spin.", "Coordinates of k are in the reciprocal axes of the conventional cell.", "The remaining notes are on the crystal's structure and ground state.", "Without a U, r²SCAN can turn an insulating oxide or halide with moments into a metal.", "r²SCAN can give a metal moments that are too large, or that the real one lacks, and can choose the wrong order."], "caution": "Some of these results are doubtful; see the notes after them.", "values": {"band_gap_eV": 0.95, "gap_type": "indirect", "valence_top_at": "zone-boundary point k = (0.5, 0, −0.5)", "conduction_bottom_at": "Γ", "least_direct_gap_eV": 1.34, "least_direct_gap_at": "near k = (0.46, 0.1, −0.46)", "sizes_of_the_largest_moments_within_atomic_spheres_μB": {"Rh": 0.57, "O": 0.12}}, "structure": {"cell": {"a": 5.661, "b": 3.277, "c": 6.299, "beta": 107.69}, "sites": [["K", "1a", 0, 0, 0], ["K", "1e", 0.5, 0.5, 0], ["Ca", "1f", 0, 0.5, 0.5], ["Rh", "1g", 0.5, 0, 0.5], ["O", "2m", 0.2643, 0, 0.6873], ["O", "2n", 0.3069, 0.5, 0.3246]], "relaxed_in": "r²SCAN", "starting_structure": "a calculated one from the Alexandria database"}, "ground_state": {"method": "r²SCAN", "program": "dft", "energy_above_hull_meV_per_atom": 31, "band_gap_eV": 0.0, "magnetic_order": "ferromagnetic", "kind_of_order_is_decided_in_this_method": false}, "notes_on_the_results": {"notes": ["Both edges belong to the minority spin.", "HSE06 can hold up moments and open a false gap in a compound of a 4d or 5d metal that is really a metal, as many ruthenates and molybdates are.", "The structure was relaxed as a metal's, since r²SCAN leaves it no gap.", "The remaining notes are on the crystal's structure and ground state.", "The magnetic order is undecided, since the lowest states are too close to rank with confidence.", "The ground state leaves out spin–orbit coupling, which is strong on Rh, and can change or remove the moments, and with them the order and any gap."]}, "run_times": {"this_property": ["HSE06 single point with band energies, 4 runs (8 atoms, 128 k-points, spin-polarised): from 24 s (bands at 9 k-points) to 60 s (bands at 5 k-points) on 16 vCPUs (Intel Xeon), summing to 2.8 min.", "PBEsol+U single point, 4 runs (8 atoms, 30 k-points, spin-polarised): 7 to 11 s each on 4 vCPUs (Intel Xeon), summing to 35 s.", "PBEsol+U search for the lowest filling of the orbitals (8 atoms, 30 k-points, spin-polarised, light settings): 28 s on 4 vCPUs (Intel Xeon).", "Together these used 50 vCPU-minutes."]}}